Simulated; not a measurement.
{"material": "amorphous SiO₂/largely crystalline HfO₂ with an oxide layer of 50% Ga and 50% Li", "family": "dipole layers between amorphous silica and largely crystalline hafnia", "design": {"dopant": "Li", "codopant": "Ga", "share": 50}, "added_cations_1e14_per_cm2": {"Ga": 3.63, "Li": 3.63}, "method": "Learned potentials made this structure. NEP89 quenched the two films, and PET-MAD relaxed them, and then, with every mass set to 25 u, melted the middle of the stack at 5000 K, held it at 3200 K for 4.5 ps, cooled it to 1400 K in 9 ps and then to 100 K, and relaxed it. r²SCAN at 500 eV (PAW, Γ point, dipole correction) then relaxed it for up to 12 steps, towards 0.12 eV/Å. Atoms tagged 0 stayed where the potentials put them, and those tagged 2 moved as one body. The undoped stacks' and crystalline oxides' values were calculated beforehand in the DFT code, with the same PAW files. A threshold shift is the vacuum step of a blank, which is the same stack with a layer of HfO₂, less this stack's.", "check_against_measurements": "This method missed its check: for six elements, differences between mean shifts were 0.32 V off, where 0.25 was allowed and predicting no change gives 0.44. That supports a large change's direction, and not its size. The other quantities are unchecked. No measured shift was compared for Ga. No measured shift was compared for Li.", "limits": "There is no silicon channel, gate metal or fixed charge, and the layer was put at the interface by hand. The potentials have no explicit long-range electrostatics. PET-MAD's energies favour large dipoles more than r²SCAN's do, so it probably exaggerates differences between layers. The slab's free faces can set its gap. The melt's height is fixed by an assumed volume for each oxide, which the added thickness mostly repeats.", "note": "This is one small glass. Its step scatters from glass to glass by 0.6 to 1.2 V, depending on the layer, so only the mean of many is a prediction. A state's shares are as the DFT code divides it among the atoms, and another division would give other shares.", "zero_of_the_shifts": "The blank only adds HfO₂ to HfO₂, which should shift nothing, yet its vacuum step lies 0.26 ± 0.05 V from that of the stack with no layer, for an unknown cause. So the zero of these shifts is unsure by about that much, and those from the blank were mostly more negative than the measured ones.", "threshold_shift_of_all_cells_V": {"mean": -0.603, "standard_error": 0.082, "cells": 127, "mean_from_the_stack_with_no_layer": -0.336}, "r2SCAN": {"vacuum_step_hafnia_less_silica_eV": -0.858, "slab_gap_eV": 4.268, "highest_filled_state_shares": {"Si": 0.01, "O": 0.94, "Hf": 0.05, "Li": 0.0, "Ga": 0.0}, "lowest_empty_state_shares": {"Si": 0.01, "O": 0.48, "Hf": 0.48, "Li": 0.01, "Ga": 0.03}, "threshold_shift_V": -0.682, "largest_force_left_eV_per_angstrom": 0.104, "dopants": {"Ga": {"effective_coordination_number": 4.1, "oxygen_bond_angstrom": 1.866, "share_of_its_oxygens_on_Si": 0.56, "share_of_its_oxygens_on_Hf": 0.5}, "Li": {"effective_coordination_number": 3.35, "oxygen_bond_angstrom": 1.97, "share_of_its_oxygens_on_Si": 0.69, "share_of_its_oxygens_on_Hf": 0.38}}, "Si_O_Si_bridges": 39, "oxygens_on_one_Si": 17, "O_O_bonds": 0}, "structure_from_the_learned_potentials": {"cell_angstrom": [10.5, 10.5, 29.0], "elements": "Si O Si O O O O Si Si Si O Si Si O O O O O Si O O O Si Si O O Si O O Si Si O Si O O O O O Si O O Si O O O O O Si Si O O O O Si Si O O O O O O Si Si O O O O Si O Si O O O Hf Hf O Hf Hf O Hf Hf O O O O O O O O O Hf Hf Hf O O O O O O O Hf Hf Hf Hf O O O O Hf O O O Hf O O Hf O O O O O Hf O O O O O Hf O O O O Hf O Hf Hf Hf Hf O O O O O Hf O Li Ga O Li O O Li O O Li Ga Ga O Ga O", "tags": "1111100100001101100111010101011000010011100001010010110000011100101110112221112112112111112221111212111212121111121222121121221211121111121112211111111111111111", "positions_angstrom": [[7.533, 6.518, 10.248], [1.606, 7.77, 13.796], [2.986, 3.695, 10.69], [1.58, 2.78, 14.82], [7.313, 0.344, 10.309], [4.228, 0.771, 6.37], [3.615, 0.023, 8.724], [9.989, 6.526, 10.428], [8.544, 1.323, 6.485], [1.654, 8.799, 6.99], [7.317, 7.693, 6.467], [6.32, 3.353, 6.522], [5.614, 8.68, 16.052], [8.744, 5.255, 10.617], [10.498, 6.438, 8.911], [3.5, 5.23, 10.868], [8.757, 7.592, 10.498], [3.289, 8.769, 6.821], [4.272, 9.977, 7.339], [6.441, 6.455, 11.36], [5.715, 1.472, 12.019], [4.018, 8.435, 15.752], [1.027, 1.058, 6.201], [5.658, 3.347, 9.409], [3.034, 5.487, 8.386], [6.975, 3.343, 10.344], [7.544, 6.204, 7.109], [0.452, 9.008, 11.736], [8.376, 9.32, 8.35], [7.403, 3.531, 14.287], [8.2, 3.746, 11.302], [3.107, 3.1, 7.496], [0.102, 6.146, 7.331], [7.594, 2.522, 5.937], [7.888, 10.376, 6.07], [0.563, 0.93, 12.681], [9.104, 5.886, 6.802], [1.35, 9.315, 8.531], [4.96, 2.21, 13.231], [9.82, 0.218, 10.232], [0.623, 6.52, 11.54], [2.081, 4.222, 8.031], [1.308, 1.248, 7.806], [0.946, 4.78, 7.024], [2.177, 1.953, 5.423], [2.148, 3.102, 11.886], [8.712, 1.345, 8.13], [6.717, 0.198, 11.825], [7.343, 9.203, 7.07], [6.665, 4.953, 6.529], [7.837, 0.392, 13.05], [1.139, 9.95, 5.943], [6.191, 2.292, 14.419], [4.141, 5.861, 9.472], [8.544, 0.18, 9.254], [5.803, 9.532, 7.462], [6.145, 2.661, 8.0], [0.892, 7.412, 6.681], [7.179, 6.339, 8.688], [9.422, 2.797, 11.422], [1.717, 3.684, 9.54], [0.489, 0.042, 11.332], [2.012, 0.276, 8.918], [4.918, 3.121, 5.685], [4.266, 2.821, 10.118], [10.025, 1.533, 5.841], [1.754, 0.65, 10.455], [1.455, 7.829, 12.216], [5.344, 4.872, 9.056], [3.613, 2.255, 6.196], [4.576, 7.353, 9.711], [5.891, 9.91, 14.997], [2.04, 9.565, 21.728], [9.046, 7.894, 22.859], [0.307, 5.457, 21.25], [3.861, 8.902, 19.437], [9.039, 2.555, 20.628], [3.936, 5.103, 17.714], [9.055, 4.468, 21.756], [2.611, 6.952, 15.296], [5.548, 7.815, 19.182], [7.296, 6.649, 22.986], [2.012, 4.156, 17.535], [9.074, 9.667, 17.99], [5.544, 1.502, 22.433], [6.784, 7.546, 15.947], [7.556, 1.136, 16.549], [3.695, 1.299, 13.658], [7.291, 6.231, 19.193], [9.063, 4.211, 17.087], [3.787, 0.166, 22.266], [7.288, 0.166, 22.277], [5.543, 7.902, 22.852], [7.263, 8.86, 19.493], [3.824, 3.592, 20.032], [8.938, 1.718, 18.668], [0.258, 0.988, 20.438], [3.798, 9.088, 23.569], [0.296, 8.784, 19.548], [9.046, 1.498, 22.449], [0.268, 0.185, 18.544], [4.803, 7.694, 11.737], [3.732, 0.304, 18.477], [3.806, 5.46, 21.249], [3.709, 6.226, 19.402], [2.045, 1.502, 22.431], [7.294, 3.536, 20.22], [2.035, 6.995, 21.052], [7.143, 5.806, 17.079], [3.778, 1.042, 20.452], [1.991, 9.714, 17.965], [5.67, 9.46, 17.574], [2.058, 2.577, 20.623], [5.557, 4.474, 21.746], [9.054, 6.778, 17.346], [0.285, 0.164, 22.276], [5.537, 6.994, 21.046], [3.796, 6.647, 22.989], [7.571, 4.046, 12.772], [0.292, 9.084, 23.577], [3.687, 1.287, 16.648], [7.353, 0.227, 18.499], [7.286, 9.087, 23.577], [5.286, 6.687, 17.572], [2.056, 4.472, 21.747], [0.297, 6.643, 22.996], [7.332, 0.984, 20.457], [7.311, 5.458, 21.248], [0.3, 3.533, 20.205], [5.692, 4.208, 17.529], [8.674, 2.695, 14.793], [5.545, 9.567, 21.717], [1.971, 2.358, 16.65], [0.341, 6.2, 19.243], [0.216, 5.46, 17.249], [9.048, 7.812, 19.083], [5.565, 2.525, 20.582], [2.042, 7.897, 22.857], [2.068, 1.639, 18.724], [2.248, 6.89, 17.366], [0.182, 1.415, 16.799], [9.049, 6.991, 21.051], [9.04, 9.561, 21.731], [2.069, 7.859, 19.106], [2.871, 8.116, 11.563], [5.612, 2.349, 17.039], [4.987, 5.189, 14.208], [3.797, 5.29, 15.646], [0.576, 2.713, 10.738], [0.874, 5.894, 15.519], [4.429, 6.748, 13.501], [3.99, 10.481, 15.076], [5.87, 9.333, 11.922], [4.653, 3.773, 13.093], [9.38, 1.754, 13.042], [1.985, 1.981, 13.296], [7.203, 0.631, 14.795], [6.73, 4.806, 15.064], [9.04, 2.374, 16.764], [5.574, 1.426, 18.706]]}, "structure_after_r2SCAN": {"cell_angstrom": [10.5, 10.5, 29.0], "elements": "Si O Si O O O O Si Si Si O Si Si O O O O O Si O O O Si Si O O Si O O Si Si O Si O O O O O Si O O Si O O O O O Si Si O O O O Si Si O O O O O O Si Si O O O O Si O Si O O O Hf Hf O Hf Hf O Hf Hf O O O O O O O O O Hf Hf Hf O O O O O O O Hf Hf Hf Hf O O O O Hf O O O Hf O O Hf O O O O O Hf O O O O O Hf O O O O Hf O Hf Hf Hf Hf O O O O O Hf O Li Ga O Li O O Li O O Li Ga Ga O Ga O", "tags": "1111100100001101100111010101011000010011100001010010110000011100101110112221112112112111112221111212111212121111121222121121221211121111121112211111111111111111", "positions_angstrom": [[7.51, 6.48, 10.257], [1.483, 7.706, 13.77], [2.968, 3.673, 10.695], [1.444, 2.613, 14.81], [7.298, 0.312, 10.284], [4.228, 0.771, 6.37], [3.615, 0.023, 8.724], [9.96, 6.494, 10.424], [8.544, 1.323, 6.485], [1.654, 8.799, 6.99], [7.317, 7.693, 6.467], [6.32, 3.353, 6.522], [5.402, 8.451, 15.985], [8.722, 5.212, 10.63], [10.498, 6.438, 8.911], [3.488, 5.207, 10.866], [8.728, 7.554, 10.51], [3.289, 8.769, 6.821], [4.272, 9.977, 7.339], [6.402, 6.378, 11.35], [5.635, 1.364, 11.945], [3.804, 8.228, 15.718], [1.027, 1.058, 6.201], [5.643, 3.325, 9.412], [3.034, 5.487, 8.386], [6.957, 3.302, 10.344], [7.544, 6.204, 7.109], [0.428, 8.97, 11.666], [8.376, 9.32, 8.35], [7.286, 3.341, 14.267], [8.172, 3.696, 11.313], [3.107, 3.1, 7.496], [0.102, 6.146, 7.331], [7.594, 2.522, 5.937], [7.888, 10.376, 6.07], [0.511, 0.874, 12.663], [9.104, 5.886, 6.802], [1.35, 9.315, 8.531], [4.872, 2.077, 13.162], [9.818, 0.218, 10.212], [0.615, 6.477, 11.512], [2.081, 4.222, 8.031], [1.308, 1.248, 7.806], [0.946, 4.78, 7.024], [2.177, 1.953, 5.423], [2.099, 3.088, 11.877], [8.712, 1.345, 8.13], [6.666, 0.114, 11.774], [7.343, 9.203, 7.07], [6.665, 4.953, 6.529], [7.743, 0.28, 13.026], [1.139, 9.95, 5.943], [6.067, 2.115, 14.37], [4.137, 5.839, 9.473], [8.544, 0.18, 9.254], [5.803, 9.532, 7.462], [6.145, 2.661, 8.0], [0.892, 7.412, 6.681], [7.179, 6.339, 8.688], [9.398, 2.75, 11.419], [1.71, 3.678, 9.532], [0.476, 0.012, 11.306], [2.012, 0.276, 8.918], [4.918, 3.121, 5.685], [4.242, 2.802, 10.107], [10.025, 1.533, 5.841], [1.747, 0.642, 10.454], [1.415, 7.797, 12.188], [5.34, 4.852, 9.063], [3.613, 2.255, 6.196], [4.555, 7.334, 9.712], [5.701, 9.68, 14.924], [1.803, 9.2, 21.666], [8.809, 7.529, 22.797], [0.07, 5.092, 21.188], [3.639, 8.58, 19.372], [8.803, 2.205, 20.583], [3.706, 4.846, 17.598], [8.818, 4.102, 21.694], [2.394, 6.74, 15.243], [5.325, 7.503, 19.154], [7.06, 6.284, 22.925], [1.793, 3.877, 17.449], [8.839, 9.352, 17.949], [5.307, 1.136, 22.371], [6.544, 7.29, 15.882], [7.352, 0.87, 16.499], [3.6, 1.176, 13.578], [7.063, 5.909, 19.135], [8.929, 3.913, 17.06], [3.55, -0.199, 22.204], [7.051, -0.2, 22.215], [5.306, 7.537, 22.79], [7.031, 8.541, 19.444], [3.585, 3.225, 20.013], [8.714, 1.411, 18.614], [0.019, 0.632, 20.378], [3.562, 8.723, 23.507], [0.065, 8.456, 19.493], [8.81, 1.132, 22.387], [0.038, -0.149, 18.482], [4.763, 7.619, 11.741], [3.502, -0.02, 18.41], [3.57, 5.095, 21.187], [3.469, 5.878, 19.341], [1.809, 1.136, 22.369], [7.056, 3.188, 20.167], [1.798, 6.63, 20.99], [6.911, 5.566, 17.007], [3.537, 0.676, 20.393], [1.76, 9.39, 17.92], [5.467, 9.194, 17.515], [1.822, 2.221, 20.581], [5.32, 4.109, 21.684], [8.83, 6.489, 17.285], [0.049, -0.202, 22.214], [5.3, 6.629, 20.984], [3.559, 6.282, 22.928], [7.511, 3.917, 12.78], [0.055, 8.718, 23.515], [3.444, 0.98, 16.582], [7.12, -0.084, 18.435], [7.049, 8.722, 23.515], [5.065, 6.416, 17.526], [1.819, 4.106, 21.685], [0.06, 6.278, 22.934], [7.102, 0.632, 20.398], [7.075, 5.093, 21.186], [0.065, 3.181, 20.155], [5.437, 3.927, 17.424], [8.539, 2.497, 14.788], [5.308, 9.202, 21.655], [1.741, 2.053, 16.619], [0.129, 5.874, 19.174], [0.02, 5.201, 17.156], [8.816, 7.489, 19.039], [5.327, 2.171, 20.535], [1.806, 7.532, 22.795], [1.834, 1.321, 18.667], [2.049, 6.604, 17.302], [-0.036, 1.096, 16.726], [8.812, 6.626, 20.989], [8.803, 9.196, 21.669], [1.842, 7.529, 19.067], [2.85, 8.115, 11.591], [5.36, 2.057, 16.978], [4.874, 5.053, 14.151], [3.61, 5.098, 15.527], [0.541, 2.741, 10.722], [0.658, 5.702, 15.417], [4.361, 6.621, 13.453], [3.798, 10.275, 14.986], [5.848, 9.241, 11.867], [4.58, 3.642, 13.017], [9.32, 1.668, 13.062], [1.921, 1.931, 13.26], [7.026, 0.397, 14.742], [6.585, 4.605, 15.036], [8.842, 2.088, 16.746], [5.336, 1.125, 18.648]]}, "run_times": ["melt and quench of 2 cells with the learned potential PET-MAD, 64 runs (160 atoms): 3,092 to 6,317 s each on 4 vCPUs (AMD EPYC, Intel Xeon).", "r²SCAN relaxation, 128 runs (160 atoms): 94 to 675 s each on 16 vCPUs (AMD EPYC, Intel Xeon).", "HSE06 single point, 4 runs (160 atoms): 408 to 799 s each on 16 vCPUs (AMD EPYC, Intel Xeon)."]}